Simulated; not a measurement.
{"series": "Wet etching by water, with 4 further water molecules: Si(SiH₃)–SiH₃, with H or F on the centre", "what_changes": "the number of F groups on the centre", "about": "These values are gathered from the members' own records, and the series may have further members that aren't given here. A pair of members is compared in the methods that have both. The methods disagree on it if two put it in opposite orders, each by more than any stated margin, and it's otherwise too close to tell if one is within that margin. Signs are counted likewise. A percentage is null where the mean size is within the margin. Agreement between methods doesn't show that they're right.", "quantities": [{"quantity": "the free-energy barrier at 25 °C, in kJ/mol, as the largest rise from the separate reactants, their complex or an intermediate", "methods_and_checks": ["Each cluster is a free molecule, whose name gives the bond that breaks after a dash, or as atoms 1 and 2 of its SMILES, and one step's rate isn't a film's etch rate. The functionals' values are def2-TZVPD single points by PySCF 2.15.1, in SMD water unless another continuum is named, on B3LYP-D4's structures, which a learned potential proposed, and with B3LYP-D4's vibrations. Any CCSD(T) is Psi4 1.11's DLPNO, with MP2's correction to the basis limit and ωB97M-V's solvation. The separate reactants are the cluster alone, and the etchant with its waters, each at 1 mol/L but for water, which is pure. Every method's barrier is along the path whose top is the lowest found by ωB97M-V, though it may start from a minimum beside that path, and every method's highest free energy is on that same path, which needn't be the lowest by the other methods. These calculations missed their check against measurements. ωB97M-V's barriers are 13 kJ/mol (17%) off on average for molecules in water, and order 49 of 53 clearly different pairs rightly, but its differences are about as far off as the measured ones are large. Against films' etch rates it's 27 kJ/mol (30%) off for Si, Ge and their compounds, and 44 (54%) too low for metals' oxides. It orders only 24 of 35 clear pairs of films rightly, and wrongly makes nitride faster than silica in dilute HF, and Ge slower than Si in H₂O₂."], "members": [{"member": "SiH₂(SiH₃)–SiH₃", "note": "Direct.", "ωB97M-V": 127.9, "PBE0-D3(BJ)": 122.8, "r²SCAN-D4": 119.2, "LC-ωPBE-D3(BJ)": 135.7, "CCSD(T)": 148.8, "ωB97M-V in C-PCM": 142.5}, {"member": "Si(SiH₃)F₂–SiH₃", "note": "Associative.", "ωB97M-V": 74.0, "PBE0-D3(BJ)": 73.5, "r²SCAN-D4": 68.7, "LC-ωPBE-D3(BJ)": 89.7, "CCSD(T)": 89.4, "ωB97M-V in C-PCM": 87.4}], "agreement": {"margin": 4.0, "all methods": {"on_each_member's_sign": {"agree": 2, "disagree": 0}, "on_each_pair's_order": {"agree": 1, "disagree": 0}}, "PBE0-D3(BJ) against ωB97M-V": {"on_each_member's_sign": {"agree": 2, "disagree": 0}, "on_each_pair's_order": {"agree": 1, "disagree": 0}, "mean_difference": -2.8, "mean_absolute_difference_as_percent_of_the_mean_size": 2.8, "mean_absolute_difference_in_changes_between_members_as_percent_of_their_mean_size": 8.5}, "r²SCAN-D4 against ωB97M-V": {"on_each_member's_sign": {"agree": 2, "disagree": 0}, "on_each_pair's_order": {"agree": 1, "disagree": 0}, "mean_difference": -7.0, "mean_absolute_difference_as_percent_of_the_mean_size": 6.9, "mean_absolute_difference_in_changes_between_members_as_percent_of_their_mean_size": 6.3}, "LC-ωPBE-D3(BJ) against ωB97M-V": {"on_each_member's_sign": {"agree": 2, "disagree": 0}, "on_each_pair's_order": {"agree": 1, "disagree": 0}, "mean_difference": 11.7, "mean_absolute_difference_as_percent_of_the_mean_size": 11.6, "mean_absolute_difference_in_changes_between_members_as_percent_of_their_mean_size": 14.7}, "CCSD(T) against ωB97M-V": {"on_each_member's_sign": {"agree": 2, "disagree": 0}, "on_each_pair's_order": {"agree": 1, "disagree": 0}, "mean_difference": 18.2, "mean_absolute_difference_as_percent_of_the_mean_size": 18.0, "mean_absolute_difference_in_changes_between_members_as_percent_of_their_mean_size": 10.2}, "ωB97M-V in C-PCM against ωB97M-V": {"on_each_member's_sign": {"agree": 2, "disagree": 0}, "on_each_pair's_order": {"agree": 1, "disagree": 0}, "mean_difference": 14.0, "mean_absolute_difference_as_percent_of_the_mean_size": 13.9, "mean_absolute_difference_in_changes_between_members_as_percent_of_their_mean_size": 2.2}}}, {"quantity": "the path's highest free energy above the separate reactants at 25 °C, in kJ/mol", "methods_and_checks": ["Each cluster is a free molecule, whose name gives the bond that breaks after a dash, or as atoms 1 and 2 of its SMILES, and one step's rate isn't a film's etch rate. The functionals' values are def2-TZVPD single points by PySCF 2.15.1, in SMD water unless another continuum is named, on B3LYP-D4's structures, which a learned potential proposed, and with B3LYP-D4's vibrations. Any CCSD(T) is Psi4 1.11's DLPNO, with MP2's correction to the basis limit and ωB97M-V's solvation. The separate reactants are the cluster alone, and the etchant with its waters, each at 1 mol/L but for water, which is pure. Every method's barrier is along the path whose top is the lowest found by ωB97M-V, though it may start from a minimum beside that path, and every method's highest free energy is on that same path, which needn't be the lowest by the other methods. These calculations missed their check against measurements. ωB97M-V's barriers are 13 kJ/mol (17%) off on average for molecules in water, and order 49 of 53 clearly different pairs rightly, but its differences are about as far off as the measured ones are large. Against films' etch rates it's 27 kJ/mol (30%) off for Si, Ge and their compounds, and 44 (54%) too low for metals' oxides. It orders only 24 of 35 clear pairs of films rightly, and wrongly makes nitride faster than silica in dilute HF, and Ge slower than Si in H₂O₂."], "members": [{"member": "SiH₂(SiH₃)–SiH₃", "ωB97M-V": 127.9, "PBE0-D3(BJ)": 122.8, "r²SCAN-D4": 119.2, "LC-ωPBE-D3(BJ)": 135.7, "CCSD(T)": 148.8, "ωB97M-V in C-PCM": 142.5}, {"member": "Si(SiH₃)F₂–SiH₃", "ωB97M-V": 74.0, "PBE0-D3(BJ)": 73.5, "r²SCAN-D4": 68.7, "LC-ωPBE-D3(BJ)": 89.7, "CCSD(T)": 89.4, "ωB97M-V in C-PCM": 87.4}], "agreement": {"margin": 4.0, "all methods": {"on_each_member's_sign": {"agree": 2, "disagree": 0}, "on_each_pair's_order": {"agree": 1, "disagree": 0}}, "PBE0-D3(BJ) against ωB97M-V": {"on_each_member's_sign": {"agree": 2, "disagree": 0}, "on_each_pair's_order": {"agree": 1, "disagree": 0}, "mean_difference": -2.8, "mean_absolute_difference_as_percent_of_the_mean_size": 2.8, "mean_absolute_difference_in_changes_between_members_as_percent_of_their_mean_size": 8.5}, "r²SCAN-D4 against ωB97M-V": {"on_each_member's_sign": {"agree": 2, "disagree": 0}, "on_each_pair's_order": {"agree": 1, "disagree": 0}, "mean_difference": -7.0, "mean_absolute_difference_as_percent_of_the_mean_size": 6.9, "mean_absolute_difference_in_changes_between_members_as_percent_of_their_mean_size": 6.3}, "LC-ωPBE-D3(BJ) against ωB97M-V": {"on_each_member's_sign": {"agree": 2, "disagree": 0}, "on_each_pair's_order": {"agree": 1, "disagree": 0}, "mean_difference": 11.7, "mean_absolute_difference_as_percent_of_the_mean_size": 11.6, "mean_absolute_difference_in_changes_between_members_as_percent_of_their_mean_size": 14.7}, "CCSD(T) against ωB97M-V": {"on_each_member's_sign": {"agree": 2, "disagree": 0}, "on_each_pair's_order": {"agree": 1, "disagree": 0}, "mean_difference": 18.2, "mean_absolute_difference_as_percent_of_the_mean_size": 18.0, "mean_absolute_difference_in_changes_between_members_as_percent_of_their_mean_size": 10.2}, "ωB97M-V in C-PCM against ωB97M-V": {"on_each_member's_sign": {"agree": 2, "disagree": 0}, "on_each_pair's_order": {"agree": 1, "disagree": 0}, "mean_difference": 14.0, "mean_absolute_difference_as_percent_of_the_mean_size": 13.9, "mean_absolute_difference_in_changes_between_members_as_percent_of_their_mean_size": 2.2}}}, {"quantity": "the free energy of the whole reaction with the neutral reagent, between separate molecules with no explicit water at 25 °C, in kJ/mol", "methods_and_checks": ["Each cluster is a free molecule, whose name gives the bond that breaks after a dash, or as atoms 1 and 2 of its SMILES, and one step's rate isn't a film's etch rate. The functionals' values are def2-TZVPD single points by PySCF 2.15.1, in SMD water unless another continuum is named, on B3LYP-D4's structures, which a learned potential proposed, and with B3LYP-D4's vibrations. Any CCSD(T) is Psi4 1.11's DLPNO, with MP2's correction to the basis limit and ωB97M-V's solvation. The separate reactants are the cluster alone, and the etchant with its waters, each at 1 mol/L but for water, which is pure.", "Against eight measured equilibria, ωB97M-V's net reactions are 28 kJ/mol (109%) too favourable for the four in which HF replaces a borate's OH, and 6 (47%) off on average for the rest."], "members": [{"member": "SiH₂(SiH₃)–SiH₃", "ωB97M-V": -72.9, "PBE0-D3(BJ)": -51.1, "r²SCAN-D4": -63.9, "LC-ωPBE-D3(BJ)": -58.8, "CCSD(T)": -66.5, "ωB97M-V in C-PCM": -77.0}, {"member": "Si(SiH₃)F₂–SiH₃", "ωB97M-V": -133.8, "PBE0-D3(BJ)": -112.8, "r²SCAN-D4": -127.5, "LC-ωPBE-D3(BJ)": -120.1, "CCSD(T)": -129.5, "ωB97M-V in C-PCM": -138.4}], "agreement": {"margin": 4.0, "all methods": {"on_each_member's_sign": {"agree": 2, "disagree": 0}, "on_each_pair's_order": {"agree": 1, "disagree": 0}}, "PBE0-D3(BJ) against ωB97M-V": {"on_each_member's_sign": {"agree": 2, "disagree": 0}, "on_each_pair's_order": {"agree": 1, "disagree": 0}, "mean_difference": 21.4, "mean_absolute_difference_as_percent_of_the_mean_size": 20.7, "mean_absolute_difference_in_changes_between_members_as_percent_of_their_mean_size": 1.3}, "r²SCAN-D4 against ωB97M-V": {"on_each_member's_sign": {"agree": 2, "disagree": 0}, "on_each_pair's_order": {"agree": 1, "disagree": 0}, "mean_difference": 7.65, "mean_absolute_difference_as_percent_of_the_mean_size": 7.4, "mean_absolute_difference_in_changes_between_members_as_percent_of_their_mean_size": 4.4}, "LC-ωPBE-D3(BJ) against ωB97M-V": {"on_each_member's_sign": {"agree": 2, "disagree": 0}, "on_each_pair's_order": {"agree": 1, "disagree": 0}, "mean_difference": 13.9, "mean_absolute_difference_as_percent_of_the_mean_size": 13.4, "mean_absolute_difference_in_changes_between_members_as_percent_of_their_mean_size": 0.7}, "CCSD(T) against ωB97M-V": {"on_each_member's_sign": {"agree": 2, "disagree": 0}, "on_each_pair's_order": {"agree": 1, "disagree": 0}, "mean_difference": 5.35, "mean_absolute_difference_as_percent_of_the_mean_size": 5.2, "mean_absolute_difference_in_changes_between_members_as_percent_of_their_mean_size": 3.4}, "ωB97M-V in C-PCM against ωB97M-V": {"on_each_member's_sign": {"agree": 2, "disagree": 0}, "on_each_pair's_order": {"agree": 1, "disagree": 0}, "mean_difference": -4.35, "mean_absolute_difference_as_percent_of_the_mean_size": 4.2, "mean_absolute_difference_in_changes_between_members_as_percent_of_their_mean_size": 0.8}}}]}